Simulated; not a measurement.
{"formula": "Ca2MgFeSi4O12", "space_group": "C2", "property": "effective masses", "method": {"name": "r²SCAN+U without spin–orbit coupling or phonons, as the bare bands' conductivity masses, averaged over each edge's carriers at 300 K", "program": "The DFT code and BoltzTraP2 26.3.1"}, "notes": ["A carrier's mass is the harmonic mean over directions.", "The distance to the next band is the least at one k-point, among the states within 0.1 eV of the edge.", "The moments are held in their order, which a real crystal may have lost at 300 K. Another order, even of nearly the same energy, can halve or double a heavy mass.", "Values are capped at 50 mₑ. A heavier mass is only rough, and the interpolation's noise can make it far too light.", "These masses can depend strongly on the U, and with the same U two codes differed by a quarter in one of our tests. Real carriers in such a crystal may hop as small polarons, which are left out.", "The remaining notes are on the crystal's structure and ground state.", "In our tests on oxides, the gap in r²SCAN with a U missed measured ones by 0.5 eV on average, and was about as often too wide as too narrow.", "r²SCAN+U can choose the wrong magnetic order, or give one to a crystal that really has none."], "caution": "Some of these results are doubtful; see the notes after them.", "values": {"electron_mass_mₑ": 10, "electron_masses_by_direction_mₑ": {"along c": 7.7, "along b": 12, "normal to the bc plane": 12}, "electron_density_of_states_mass_mₑ": 3.6, "effective_density_of_conduction_states_at_300_K_per_cm3": 1.7e+20, "distance_to_the_next_conduction_band_of_its_spin_eV": 0.0, "hole_mass_mₑ": "over 50", "hole_masses_by_direction_mₑ": {"at 3° from c": "over 50", "across that direction": "over 50"}, "hole_density_of_states_mass_mₑ": 24, "effective_density_of_valence_states_at_300_K_per_cm3": 3e+21, "distance_to_the_next_valence_band_of_its_spin_eV": 1.37}, "structure": {"cell": {"a": 9.8, "b": 8.974, "c": 5.265, "beta": 105.48}, "sites": [["Ca", "2a", 0, 0, 0], ["Ca", "2b", 0, 0.6004, 0.5], ["Mg", "2a", 0, 0.39, 0], ["Fe", "2b", 0, 0.2064, 0.5], ["Si", "4c", 0.2119, 0.7047, 0.0156], ["Si", "4c", 0.2136, 0.8905, 0.5183], ["O", "4c", 0.1165, 0.3897, 0.3915], ["O", "4c", 0.1186, 0.211, 0.9053], ["O", "4c", 0.1363, 0.5493, 0.9274], ["O", "4c", 0.1382, 0.0457, 0.4274], ["O", "4c", 0.1482, 0.816, 0.7516], ["O", "4c", 0.1511, 0.7797, 0.2543]], "relaxed_in": "r²SCAN+U (U = 2.5 eV on Fe)", "starting_structure": "a calculated one from the Materials Project"}, "ground_state": {"method": "r²SCAN+U", "program": "dft", "energy_above_hull_meV_per_atom": 1, "magnetic_order": "antiferromagnetic"}, "notes_on_the_results": {"notes": ["Holes: 170 mₑ at 3° from c and 1000 across that direction, with a harmonic mean of 390. Their density-of-states mass, with all bands and valleys, is 24.3 mₑ. At the edge's own wavevector, the next band of its spin lies 1.39 eV lower. Among the states within 0.1 eV of the edge, that vertical distance falls to about 1.37 eV.", "The magnetic cell is twice as large as the crystal's primitive cell. That folds the bands, so the next band can be the same one, brought from another wavevector."], "on_the_method": {"known_error": "We have no test on magnets or on bands as narrow as its electrons' and holes', whose masses depend strongly on the functional and the U, and whose real carriers often hop as small polarons."}}, "run_times": {"this_property": ["r²SCAN+U single point with band energies, 6 runs (40 atoms, 90 k-points, spin-polarised): from 85 s (bands at 48 k-points) to 4.7 min (bands at 320 k-points) on 16 vCPUs (AMD EPYC), summing to 20 min.", "BoltzTraP2, band interpolation and Boltzmann transport (40 atoms, 8 bands, 545 irreducible k-points): 18 s on 4 vCPUs (Intel Xeon).", "Together these used 5.4 vCPU-hours."]}}